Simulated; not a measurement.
{"material": "amorphous Zr₄₆Hf₃₇Al₁₇ oxide", "family": "amorphous high-κ oxides", "design": {"base": "Zr", "second": "Hf", "second_percent": 37, "third": "Al", "third_percent": 17, "fourth": null, "fourth_percent": 0, "nitrogen": 0}, "nominal_atomic_percent": {"Al": 5.83, "Hf": 12.69, "O": 65.69, "Zr": 15.78}, "method": "The learned potential PET-MAD-S 1.6 cooled 6 melts of about 102 atoms (starting temperature 4100 to 4300 K) at 90 to 95 K/ps, with its pressure corrected to DFT's, to 45% of their starting temperature, and then to 300 K in a few ps. r²SCAN+rVV10 then relaxed each glass's atoms and volume at 0 K. Springs kept the hot anions from pairing. So fast a quench leaves more disorder than a real glass has, and the composition may really crystallise or unmix. VASP then calculated the cells in r²SCAN+rVV10 at one k-point, without spin. A cell counts as relaxed if no force is over 0.15 eV/Å. A learned potential proposes how the ions follow a strain or a field, and directions in which it slides are pinned. That can leave one cell's modulus a fifth too high. The moduli are Voigt's averages, an upper bound. Neighbours are counted within 1.32 times the cation's usual distance to its three nearest anions, and their means are over the cations. The mean bond length averages each kind of bond's median. The formation energy is from the elements' crystals and molecules, whose runs had their own cutoff and k-meshes, with no correction. The electrons' responses are plain r²SCAN's. The spectrum is of independent electrons on a finer mesh, with the empty bands raised by HSE06's shift. Tauc's line is fitted where α is 30,000 to 200,000 per cm, and no gap is given where it ends well below the cells' lowest transitions. The index is at 633 nm, from ε∞ in a finite field, with that spectrum's dispersion.", "check_against_measurements": {"summary": "Against measurements on dense films and bulk glasses of oxides and oxynitrides, this method's mean error, and its root-mean-square error in a change, were: density 1% low and 5% (45 cases); Young's modulus 18% low and 21% (29 cases); index 1% high and 3% (34 cases); dielectric constant κ 3% low and 37% (76 cases); Tauc gap 13% low and 23% (31 cases, and 1 with no value). Over amorphous materials of all sorts, they were 1% high and 2% for 50 bond lengths, and 1% high and 13% for 53 coordination numbers. No formation energy or thermal conductivity was compared.", "properties": {"density": {"bar": "met", "least_change_taken_as_resolved": "12%"}, "Young's modulus": {"bar": "missed, with an error in a change of 21% (23% among films), against a bar of 11% and 64% for predicting no change", "least_change_taken_as_resolved": "26%"}, "refractive index": {"bar": "missed, with an error in a change of 4.1% among films, against a bar of 3.5% and 19% for predicting no change", "least_change_taken_as_resolved": "7%"}, "dielectric constant κ": {"bar": "missed, with an error in a change of 37% (45% among films), against a bar of 15% and 90% for predicting no change", "least_change_taken_as_resolved": "57%"}, "Tauc gap": {"bar": "missed, with an error in a change of 23%, against a bar of 9% and 39% for predicting no change", "least_change_taken_as_resolved": "26%"}, "mean bond length": {"bar": "missed, with an error in a change of 2.7% among films, against a bar of 2% and 22% for predicting no change", "least_change_taken_as_resolved": "4%"}, "mean coordination number": {"bar": "missed, with an error in a change of 13% (15% among films), against a bar of 10% and 69% for predicting no change", "least_change_taken_as_resolved": "17%"}}}, "known_limit": "In the comparison with measurements, five of nine films with much La or Zr had a calculated κ of 1.6 to 1.8 times the measured one, though two of LaLuO₃ had a third too little. So a rise in κ that comes from adding either may not be real.", "density_g_per_cm3": {"mean": 6.725, "standard_error": 0.067, "cells": 6}, "youngs_modulus_gpa": {"mean": 146.352, "standard_error": 4.094, "cells": 6}, "refractive_index": {"mean": 2.084, "standard_error": 0.015, "cells": 4}, "static_dielectric_constant": {"mean": 19.633, "standard_error": 0.373, "cells": 4}, "tauc_gap_ev": {"mean": 5.362, "standard_error": 0.059, "cells": 4}, "mean_coordination": {"mean": 6.191, "standard_error": 0.068, "cells": 6}, "mean_bond_length_angstrom": {"mean": 2.081, "standard_error": 0.004, "cells": 6}, "formation_energy_ev_per_atom": {"mean": -3.618, "standard_error": 0.006, "cells": 6}, "reuss_lower_bound_on_youngs_modulus_gpa": 132.055, "neighbours": {"Al": {"O": {"number": 4.833, "median_distance_angstrom": 1.824}}, "Hf": {"O": {"number": 6.494, "median_distance_angstrom": 2.112}}, "O": {"Al": {"number": 0.435, "median_distance_angstrom": 1.824}, "Hf": {"number": 1.25, "median_distance_angstrom": 2.112}, "Zr": {"number": 1.55, "median_distance_angstrom": 2.128}}, "Zr": {"O": {"number": 6.458, "median_distance_angstrom": 2.128}}}, "spectrum": {"note": "Near and below the gap it includes the defect states that so fast a quench leaves.", "photon_energy_ev": [4.4, 4.9, 5.4, 5.9, 6.4, 6.9, 7.4, 7.9, 8.4], "epsilon_2": [0.0, 0.0, 0.055, 0.516, 1.812, 3.245, 4.393, 4.96, 5.216]}, "notes_on_the_results": {"remarks": ["HSE06's highest filled and lowest empty levels at Γ, which may be a defect's, lie 5.25, 5.24, 5.13, 5.51 eV apart in the cells. It puts the six levels on each side of the gap 1.14 eV further apart, on average, than r²SCAN does.", "Tauc's line is fitted to the cells' mean r²SCAN spectrum of independent electrons, raised by that much, where α is 30,000 to 200,000 cm⁻¹. α first reaches 10,000 cm⁻¹ at 5.50 eV and 100,000 cm⁻¹ at 6.10 eV.", "The cells' own indices are 2.121, 2.053, 2.092, 2.069, and those cells' mean density is 6.715 g/cm³."]}, "run_times": ["melt and quench on the learned potential PET-MAD-S 1.6 (with VASP's single points, to correct its pressure), 6 runs (99 to 102 atoms): 5,903 to 8,312 s each on 4 vCPUs (AMD EPYC).", "r²SCAN+rVV10 relaxation in VASP, 6 runs (99 to 102 atoms): 367 to 534 s each on 16 vCPUs (AMD EPYC, Intel Xeon).", "r²SCAN response to a field in VASP, 4 runs (102 atoms): 1,398 to 4,312 s each on 16 vCPUs (AMD EPYC, Intel Xeon).", "r²SCAN+rVV10 force constants in VASP, 4 runs (102 atoms): 508 to 913 s each on 16 vCPUs (AMD EPYC, Intel Xeon).", "r²SCAN+rVV10 elastic constants in VASP, 6 runs (99 to 102 atoms): 776 to 1,528 s each on 16 vCPUs (AMD EPYC, Intel Xeon).", "HSE06 levels in VASP, 4 runs (102 atoms): 160 to 622 s each on 16 vCPUs (AMD EPYC, Intel Xeon).", "r²SCAN optical spectrum in VASP, 4 runs (102 atoms): 637 to 1,105 s each on 16 vCPUs (AMD EPYC, Intel Xeon)."]}